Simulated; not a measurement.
{"title": "PF₃ breaking its P–F bond, on bare bixbyite Y₂O₃(111)", "sort": "an etchant's dissociation", "process": "chemical etching, by neutral molecules or atoms in a vacuum, with no ions, light or solvent", "equation": "the surface + PF₃(g) → F (on 3 Y) + PF₂ (on 1 O and 1 Y)", "notation": "A star marks an atom that is bound to the rest of the solid, a dot a dangling bond, and (g) one molecule or atom in the gas.", "surface": "bare bixbyite Y₂O₃(111).", "molecules": ["PF₃, phosphorus trifluoride"], "series": [{"series": "A molecule breaks one of its bonds on a bare surface (the surface: bare bixbyite Y₂O₃(111))", "what_changes": "the etchant", "here": "PF₃"}, {"series": "A molecule breaks one of its bonds on a bare surface (the etchant: PF₃)", "what_changes": "the surface and its site", "here": "bare bixbyite Y₂O₃(111)"}], "method": {"slab": "The slab was cut from the bulk crystal, with 3 trilayers, of which the lowest is held. Its back is bare and relaxed. For this record DFT relaxed all but the 40 held atoms of the slab's 120 (Y₄₈O₇₂), in a periodic cell of 14.97 by 14.97 Å at 120° (1.94 nm²) that is 25 Å high. The cell's sides and the held atoms' places were set beforehand, with our DFT code, another plane-wave PAW code.", "dft": "Plane-wave PAW DFT in VASP 6.6.1, with a cutoff of 500 eV, the Γ point alone, Gaussian smearing of 0.01 eV and a dipole correction. Each gas is one molecule in a box, at the same cutoff. The PAW datasets are VASP's F_GW_new, O_GW_new, P_h and Y_sv, whose projectors are applied in real space on slabs. Structures were converged on r²SCAN+rVV10's own forces, to 0.03 eV/Å unless a doubt says otherwise, by our optimiser, in which a learned potential only chooses the next point. Each energy is then a single point from a fresh start, with its total moment held at a whole number. Where a closed shell on a slab had orbitals that polarise easily, or a narrow gap, a start with opposed moments was tried too, and a triplet if that won, if the gap was narrow or, in r²SCAN+rVV10, if one atom had filled and empty levels close together. A molecule with a small gap was tried at other total moments. Other methods began from r²SCAN+rVV10's moments, and on a slab kept an open shell's total. The lowest state is given, and that search can miss a lower one. The values in HSE06-D3(BJ), rev-vdW-DF2 and RPBE are such single points on r²SCAN+rVV10's structures, and not those methods' own minima or saddles. RPBE has no dispersion term, so can put a state that dispersion binds, as it does a large adsorbed molecule, far too high. Short launches in RPBE start each run, seed its spins, and print the charges of r²SCAN+rVV10's orbitals, which they then hold still. Their energies and forces, of which VASP can warn, aren't used. HSE06's exact exchange is on VASP's coarser grid (PRECFOCK = Fast), which by an estimate puts about 1% of such cases off by 0.02 to 0.05 eV, or over 10% of a small value.", "search": "Paths were searched with the potential PET-MAD (PET-MAD-S 1.6, learned from r²SCAN without spin), with D3(BJ) added. From 9 choices of reacting atoms it relaxed 112 poses with the bonds half made, tried to climb from 21 of them to saddles, and drove the bonds from 10 other starts, and found 10 paths, repeats included. 6 of the lowest paths were then tried in DFT. The record gives one that runs downhill from the gas if there is one, and otherwise the lowest, preferring those without side reactions. A lower path, or another reaction altogether, may exist. Any barrier between the gas and the path's start wasn't searched for in DFT. Beside those counts, a second search from 40 new starts, with another learned potential, offered DFT no further path. The lowest product was sought from poses of the whole gas, and then by 181 relaxations in another learned potential, with the fragments set down at random sites or as in like cases' products. DFT relaxed 5 of the forms that those searches gave. The times that are listed leave out those searches' runs on the potentials.", "zero_point_terms": "They are harmonic, from the vibrations of 12 atoms at and around the reacting bonds, with all the others held. DFT's are from central differences of 0.03 Å, which soften the turning of an X–H, so that a free H₂'s or HF's reads up to about 200i cm⁻¹. "}, "known_errors": ["This sort of step hasn't been checked against measurements. Where 17 saddles from the same search were set against experiments, mostly for small molecules on silicon and metals, r²SCAN+rVV10's energy from the gas was off by 0.38 eV on average (70% of their mean size), and too low in 16. These checks, and any counts of repeated searches, are from calculations in our DFT code, another code. The quickest 26 of 28 steps that were searched afresh in both codes had the same sort of outcome, though in one a search found only a part of the path. Their r²SCAN+rVV10 barriers and other energies differed by a mean 0.018 eV (under 2%), and by at most 0.05 eV but for two reaction energies (0.13 and 0.28 eV), whose searches probably found different products. The other 2 weren't compared.", "In a random 44 steps with a whole barrier, a harder search from another seed moved that by a mean 0.04 eV (3%), and lowered no highest saddle by over 0.05 eV, but in two it found only a barrier 0.3 or 0.5 eV (5 or 48%) higher. Of eight with a partial or stray path, it lowered one by 1.05 eV (75% of those barriers' mean). Of 11 with no barrier, it gave a saddle in one. ", "Energies are electronic ones, extrapolated to no smearing, with no zero-point, thermal or entropy terms and no spin–orbit coupling. They hold for this slab and coverage, and the slab's size wasn't varied for this case."], "doubts": ["Some of these results are doubtful; see the notes after them."], "reacting_bonds": {"mechanism_searched": "One P–F bond parts. The halves were drawn towards open atoms of the surface, but are free to end anywhere, or to part further.", "site_and_mechanism": "with F drawn to Y and P to O", "bonds_to_break": ["F122–P121"], "pairs_that_the_search_drew_together": ["Y99–F122", "O113–P121"]}, "outcome": "No barrier was found along this path. DFT followed it downhill to the reacted state. It starts 1.18 eV below the reactants apart, with the gas's nearest atom 1.8 Å from one of the surface's. That took a rough scan of the bonds' lengths out of a shallow minimum, which rose by no more than 0.05 eV. The lowest product found with no other bond of the gas parted, no halogen in an anion's site and no new bond between anions is another form of F (on 3 Y) + PF₂ (on 1 O and 1 Y). DFT also met a lower product, in which F122 has taken O119's site, for a reaction energy of -3.81 eV in r²SCAN+rVV10.", "values": [{"quantity": "barrier from the path's start to its end, for a later part of the step"}, {"quantity": "adsorption energy, as an adduct", "definition": "The energy of the path's start less that of the reactants apart. It's negative where the gas binds, and includes the adduct's new bond (O113–P121 at 1.84 Å). Only places near the reacting sites were searched.", "eV": {"r²SCAN+rVV10": -1.18, "HSE06-D3(BJ)": -1.2, "rev-vdW-DF2": -1.08, "RPBE": -0.39}, "agreement": "The slab's 3 methods with dispersion agree on the sign, and span 0.12 eV, or 10% of r²SCAN+rVV10's value. RPBE, without dispersion, has the same sign as r²SCAN+rVV10.", "zero_point_term_to_add_eV": {"r²SCAN+rVV10": 0.01}}, {"quantity": "reaction energy", "definition": "The energy of the path's end less that of the reactants apart. It's negative where the step releases energy. The product is the minimum in which this path ends, and may not be the lowest.", "eV": {"r²SCAN+rVV10": -3.02, "HSE06-D3(BJ)": -2.97, "rev-vdW-DF2": -2.79, "RPBE": -2.15}, "agreement": "The slab's 3 methods with dispersion agree on the sign, and span 0.23 eV, or 8% of r²SCAN+rVV10's value. RPBE, without dispersion, has the same sign as r²SCAN+rVV10.", "zero_point_term_to_add_eV": {"r²SCAN+rVV10": 0.02}}, {"quantity": "reaction energy to the lowest product found", "definition": "The energy of the same bond's splitting, to the lowest product of a separate search over sites and conformers, which a learned potential proposed and DFT relaxed. No path to that product was calculated. This case's series take this value. In it P121 is bonded to O118, F123 and F124; F122 is bonded to Y102, Y105 and Y94.", "eV": {"r²SCAN+rVV10": -3.38, "HSE06-D3(BJ)": -3.35, "rev-vdW-DF2": -3.13, "RPBE": -2.41}, "agreement": "The slab's 3 methods with dispersion agree on the sign, and span 0.25 eV, or 7% of r²SCAN+rVV10's value. RPBE, without dispersion, has the same sign as r²SCAN+rVV10."}], "states": {"about": "All of these are r²SCAN+rVV10's, unless a key names another method. An atom's number is its place in the cell, and a bonded neighbour is any atom within about 1.3 times the sum of the covalent radii, which at a saddle can be a mere contact. Energies count from the surface before the step, with any arriving gas far away. A slab's gap and edges are those of the whole thin slab at its k-points, surface states and underside included, so they aren't the material's own. Where a molecule has no bound empty level, its LUMO is a state of its box. The dipole is the whole cell's, and is positive where its positive end is on top. Bader's charges are from VASP's smooth valence density, in basins that critic2 found, and in tests lay up to 0.23 e from those of our DFT code (about 6% of Si's, and 10% of H's). ", "in_order": [{"state": "the surface before the step", "is": "a minimum", "bonded_neighbours_Å": {"Y99": "O113 2.17, O77 2.19, O109 2.23, O88 2.27, O90 2.36", "O113": "Y99 2.17, Y96 2.19, Y93 2.20"}, "bader_charges_e": {"Y99": 2.19, "O113": -1.45}, "gap_eV": {"r²SCAN+rVV10": 3.49, "HSE06-D3(BJ)": 4.36}, "band_edges_from_the_vacuum_eV": {"r²SCAN+rVV10": {"highest_filled": -5.72, "lowest_empty": -2.22}, "HSE06-D3(BJ)": {"highest_filled": -6.38, "lowest_empty": -2.01}}, "dipole_e_Å": -0.02}, {"state": "the arriving gas", "is": "a molecule of PF₃", "lengths_Å": {"F122–P121": 1.57}, "bonded_neighbours_Å": {"P121": "F122 1.57, F123 1.57, F124 1.57", "F122": "P121 1.57"}, "bader_charges_e": {"P121": 2.4, "F122": -0.8}, "homo_lumo_gap_eV": {"r²SCAN+rVV10": 7.1, "HSE06-D3(BJ)": 8.04}}, {"state": "the path's start", "is": "a minimum", "energy_eV": -1.18, "lengths_Å": {"F122–P121": 1.7, "Y99–F122": 2.4, "O113–P121": 1.84}, "bonded_neighbours_Å": {"Y99": "O88 2.20, O77 2.21, O109 2.22, O113 2.32, O90 2.36, F122 2.40", "O113": "P121 1.84, Y93 2.30, Y99 2.32, Y96 2.34", "P121": "F123 1.66, F122 1.70, F124 1.72, O113 1.84", "F122": "P121 1.70, Y99 2.40"}, "bader_charges_e": {"Y99": 2.22, "O113": -1.46, "P121": 2.29, "F122": -0.82, "sum over the atoms from the gas": -0.17}, "gap_eV": {"r²SCAN+rVV10": 3.32, "HSE06-D3(BJ)": 4.15}, "dipole_e_Å": -0.7, "other_bonds_since_the_reactants": "Y96–F124 formed"}, {"state": "the path's end", "is": "a minimum", "energy_eV": -3.02, "lengths_Å": {"F122–P121": 4.02, "Y99–F122": 2.31, "O113–P121": 1.56}, "bonded_neighbours_Å": {"Y99": "O88 2.15, O109 2.24, O77 2.25, O90 2.33, O113 2.52, F122 2.31", "O113": "P121 1.56, Y93 2.51, Y99 2.52, Y96 2.55", "P121": "O113 1.56, F124 1.58, F123 1.69", "F122": "Y99 2.31, Y103 2.45, Y97 2.71"}, "bader_charges_e": {"Y99": 2.22, "O113": -1.53, "P121": 2.31, "F122": -0.85, "sum over the atoms from the gas": -0.18}, "gap_eV": {"r²SCAN+rVV10": 3.54, "HSE06-D3(BJ)": 4.39}, "dipole_e_Å": -0.23, "other_bonds_since_the_reactants": "Y96–F123, Y97–F122 and Y103–F122 formed"}]}, "structures": {"about": "Positions in Å of the reacting groups and the atoms that hold them, with the vacuum along +z. The minima and saddles are r²SCAN+rVV10's. The slab is periodic in its plane, so two bonded atoms may be printed a cell apart.", "the path's start": "O77 7.14 0.07 10.85; O88 9.47 0.75 12.41; O90 7.76 -2.21 12.63; Y93 3.45 -0.13 12.98; Y96 5.62 -2.94 12.80; Y97 9.65 -3.42 12.80; Y99 7.47 0.09 13.03; Y103 11.57 0.19 13.17; O109 7.30 2.23 13.56; O113 5.49 -0.83 13.80; P121 5.70 -1.09 15.61; F122 7.32 -0.68 15.30; F123 6.26 -1.61 17.08; F124 5.78 -2.75 15.17", "the path's end": "O77 7.17 0.06 10.90; O88 9.56 0.86 12.25; O90 7.66 -2.26 12.60; Y93 3.40 -0.11 12.95; Y96 5.61 -3.01 12.77; Y97 9.67 -3.29 12.90; Y99 7.77 0.02 13.07; Y103 11.45 0.11 13.31; O109 7.35 2.16 13.60; O113 5.57 -0.79 14.02; P121 5.66 -1.19 15.52; F122 9.47 -0.97 14.27; F123 5.50 -2.85 15.28; F124 4.16 -1.00 16.00"}, "notes_on_the_results": {"doubts": ["The path starts from an adduct, with O113–P121 formed already. No saddle was located for that, and any adsorption energy may be an adduct's."]}, "run_times": ["search for the step's paths with the learned potential PET-MAD and D3(BJ) (124 atoms): 3,491 s on 16 vCPUs (AMD EPYC).", "starts for a second search with the learned potential PET-MAD and D3(BJ) (124 atoms): 696 s on 8 vCPUs (AMD EPYC).", "searches for saddles and their ends with a learned potential, and not DFT (124 atoms): 60 s on one shared H100.", "r²SCAN+rVV10 relaxation in VASP, with the learned potential PET-MAD choosing the steps, 9 runs (120 to 124 atoms): 387 to 4,503 s each on 32 vCPUs (AMD EPYC, Intel Xeon).", "r²SCAN+rVV10 single point in VASP, after a rough start in RPBE, 11 runs (120 to 124 atoms): 534 to 1,126 s each on 32 vCPUs (AMD EPYC, Intel Xeon).", "r²SCAN+rVV10 relaxation of a molecule in VASP, with the learned potential PET-MAD choosing the steps (4 atoms): 199 s on 8 vCPUs (Intel Xeon).", "r²SCAN+rVV10 single point of a molecule in VASP, after a rough start in RPBE (4 atoms): 167 s on 8 vCPUs (AMD EPYC).", "r²SCAN+rVV10 search for saddles and their ends in VASP, with the learned potential PET-MAD choosing the steps (124 atoms): 20,360 s on 32 vCPUs (Intel Xeon).", "rev-vdW-DF2 single point in VASP, after a rough start in RPBE, 4 runs (120 to 124 atoms): 376 to 676 s each on 16 vCPUs (AMD EPYC, Intel Xeon).", "RPBE single point in VASP, after a rough start in RPBE, 4 runs (120 to 124 atoms): 422 to 847 s each on 16 vCPUs (AMD EPYC, Intel Xeon).", "HSE06-D3(BJ) single point in VASP, after a rough start in RPBE, 4 runs (120 to 124 atoms): 1,447 to 2,462 s each on 32 vCPUs (AMD EPYC, Intel Xeon).", "rev-vdW-DF2 single point of a molecule in VASP, after a rough start in RPBE (4 atoms): 34 s on 8 vCPUs (AMD EPYC).", "RPBE single point of a molecule in VASP, after a rough start in RPBE (4 atoms): 20 s on 8 vCPUs (AMD EPYC).", "HSE06-D3(BJ) single point of a molecule in VASP, after a rough start in RPBE (4 atoms): 28 s on 8 vCPUs (AMD EPYC).", "r²SCAN+rVV10 force constants by finite differences in VASP, 3 runs (120 to 124 atoms): 9,168 to 14,251 s each on 32 vCPUs (AMD EPYC).", "r²SCAN+rVV10 force constants by finite differences in VASP (4 atoms): 601 s on 8 vCPUs (AMD EPYC)."]}